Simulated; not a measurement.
{"formula": "YRhAu2", "space_group": "I4/mmm", "property": "orbital make-up of the electronic states", "method": {"name": "r²SCAN, with Löwdin's projections of the states", "program": "our DFT code", "known_error": "In our tests on 61 crystals, our DFT code and VASP agreed within 0.05 eV on a centre and 1 point on a share nine times in ten, but another choice of orbitals often changes a share by 10 to 60% of itself, and typically moves a centre by 0.1 eV, or by 0.3 for an early metal's d and 0.7 for a metal's p."}, "notes": ["Our DFT code projects the states on free atoms' orbitals, made orthogonal by Löwdin's method, and our own script averages over energy, so counts and shares are approximate.", "A shell's centre is the mean energy of the middle 80% of its filled states, over all its element's atoms, and its marks are the means around their 10% and 90% points. Its count includes its share of the bonds, so a formally empty shell has one too.", "Energies are from the Fermi level, and states are counted down to −12 eV, or −17 for Y 4d. A shell may have gaps between its marks, so its centre is a mean and needn't be a level. Weight in a distant band can pull a mark far out, and the centre too.", "Densities of states are of both spins, and are converged to about 5%, except beside narrow peaks and in dips. Those at the Fermi level are averaged over about 0.1 eV, so beside a steep edge they take in its tail.", "The rest of the states lies in shells that aren't named, such as most elements' outer s, or in no orbital, as between the atoms. Most metals' empty p shells aren't projected on, so their neighbours' counts and shares take in part of that weight.", "The d shell of Y is wide enough to take in part of the neighbours' states, so its weight in the filled states and at the Fermi level can be too high.", "These states are calculated without spin–orbit coupling, which would split Au 5d."], "values": {"filled_shells": {"Y 4d": {"electrons_per_atom": 2.2, "centre_eV": -2.84, "lower_mark_eV": -5.7, "upper_mark_eV": -0.5}, "Rh 4d": {"electrons_per_atom": 8.6, "centre_eV": -1.56, "lower_mark_eV": -3.7, "upper_mark_eV": -0.6}, "Au 5d": {"electrons_per_atom": 9.6, "centre_eV": -4.56, "lower_mark_eV": -5.9, "upper_mark_eV": -2.6}}, "states_at_the_fermi_level_per_eV_per_atom": 0.28, "mean_states_per_eV_per_atom_in_ranges_from_the_fermi_level": {"−1.5 to 0 eV": 1.07, "−0.3 to 0 eV": 0.35, "0 to 0.3 eV": 0.22, "0 to 1.5 eV": 0.29}, "shares_at_the_fermi_level_percent": {"Y 4d": 32, "Rh 4d": 26, "Au 5d": 5, "the rest": 37}, "states_at_the_fermi_level_per_eV_per_atom_of_its_element": {"Y 4d": 0.36, "Rh 4d": 0.29, "Au 5d": 0.03}}, "structure": {"cell": {"a": 4.008, "c": 9.047}, "sites": [["Y", "2a", 0, 0, 0], ["Rh", "2b", 0, 0, 0.5], ["Au", "4d", 0, 0.5, 0.25]], "relaxed_in": "r²SCAN", "starting_structure": "a calculated one from the Alexandria database"}, "ground_state": {"method": "r²SCAN", "program": "our DFT code", "energy_above_hull_meV_per_atom": 20, "magnetic_order": "none"}, "notes_on_the_results": {"notes": ["Within 1.5 eV of the Fermi level the density of states, per eV and atom and averaged over about 0.1 eV, is highest (1.66) at −1.10 eV. It stays above half of that from −2.38 to −0.38 eV, which reaches beyond those 1.5 eV. Within 1.5 eV of the Fermi level it is lowest (0.20) at +0.30 eV."]}, "run_times": {"this_property": ["Our DFT code, r²SCAN single point with density of states (4 atoms, 10×10×10 k-mesh, 18×18×18 k-mesh for the density of states): 22 s on 4 vCPUs (AMD EPYC)."]}}